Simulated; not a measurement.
{"formula": "LaVO4", "space_group": "P2_1/c", "property": "the gap in a hybrid that is tuned to an exact condition in this crystal", "method": {"name": "an optimally tuned hybrid, starting from the crystal as relaxed in r²SCAN", "program": "Our DFT code; Quantum ESPRESSO 7.5 and the patched development version 8.0dev_s227 for the tuning; Wannier90 4.0.3", "run_in": "an optimally tuned hybrid with spin–orbit coupling", "in_general": "It is a PBE-based variant of Wing et al.'s hybrid (arXiv:2012.03278). Exact exchange has a share 1/ε∞ at long range. At short range it is tuned until removing an electron from a valence Wannier function costs its level's depth. Elements beyond Ni bring spin–orbit coupling. On 16 simple solids' measured cells, ours missed measured gaps by 0.13 eV on average, 0.4 at worst, allowing for omitted zero-point motion. Quantum ESPRESSO gives the energies, Wannier90 the function, pydefect the images' term and our DFT code the bands. Our own scripts find the share and the function's level and spread, and take spin–orbit coupling and off-mesh edges from a simpler hybrid.", "caveats": ["With r²SCAN's permittivity in place of a hybrid's, this version's gaps lay 0.1 eV under the published method's on average in 16 solids, and 0.3 eV under at most."]}, "notes": ["The crystal as relaxed in r²SCAN was calculated, with no atom moved, in a hybrid based on PBE whose share of exact exchange changes smoothly with the distance between electrons, from one value to another, and is half-way at 1.3 Å. That distance, set by a range parameter of 0.2 per bohr, is held fixed. Quantum ESPRESSO and Wannier90 tuned the share, and our DFT code gave the bands.", "The share at short range was tuned on a Wannier function of the topmost isolated valence bands (12 per formula unit), the one whose mean level was highest in a first trial. Its centre is at O, and its spread is 1.10 Å².", "None of the solids behind this hybrid's stated error has an element beyond Ba, so its error here may be larger."], "structure": {"cell": {"a": 6.724, "b": 7.29, "c": 8.4, "beta": 125.73}, "sites": [["La", "4e", 0.1756, 0.1564, 0.2781], ["V", "4e", 0.3138, 0.6649, 0.1988], ["O", "4e", 0.1116, 0.6562, 0.6141], ["O", "4e", 0.1814, 0.0016, 0.7541], ["O", "4e", 0.3424, 0.6054, 0.0181], ["O", "4e", 0.391, 0.2202, 0.1183]], "relaxed_in": "r²SCAN", "starting_structure": "a measured one from the Crystallography Open Database"}, "values": {"band_gap_by_the_optimally_tuned_hybrid_in_eV": 5.71, "excess_of_the_least_direct_gap_over_the_band_gap_by_the_optimally_tuned_hybrid_in_eV": 0.1, "tuned_share_of_exact_exchange_at_short_range_in_%": 21.8, "spread_of_the_Wannier_function_that_it's_tuned_on_in_Å²": 1.1}, "notes_on_the_results": {"notes": ["At long range the share is 23.8%, the inverse of the electronic permittivity, which by perturbation theory in r²SCAN is 4.20, the mean of the principal values 3.99, 4.04 and 4.56.", "In exact theory, taking an electron out of the highest filled level costs just that level's depth. A solid's bands are too spread out to show whether a hybrid obeys this, so it is asked of the function. In a cell of 48 atoms, with 0.56 eV added for the hole's periodic images, taking the electron out cost 0.03 eV more than the depth at a share of 21%, and 0.33 eV less than the depth at a share of 30%. A straight line through those gives the tuned share, 21.8%. An error of a tenth in the images' term would move that by 1.4 points.", "Band gap in the tuned hybrid, with spin–orbit coupling: 5.71 eV, indirect, from the zone-boundary point k = (0.5, 0, 0) to a point near k = (0.42, 0.38, 0.04). The least direct gap is 5.81 eV, at a point near k = (0.33, 0.11, 0.2). Without the coupling the band gap is the same. The change that the coupling makes was found on a coarser k-mesh. Here k is in the reciprocal axes of the conventional cell."]}, "run_times": {"this_calculation": ["Our DFT code, r²SCAN DFPT permittivity and Born charges with their ground state (24 atoms, 36 k-points, 36-point k-mesh for the density and further k-points of its own for the field's response): 12 s on 16 vCPUs (AMD EPYC).", "pydefect, image-charge correction: 2 s on 4 vCPUs (AMD EPYC).", "Our DFT code, PBE-based global hybrid single point with band energies, 2 runs (24 atoms, bands at 8 k-points): 1.8 min (12 k-points) and 2.3 min (20 k-points) on 16 vCPUs (AMD EPYC).", "Our DFT code, range-separated hybrid single point, 2 runs (24 atoms): 66 s (12 k-points) and 1.8 min (20 k-points) on 16 vCPUs (AMD EPYC).", "Our DFT code, r²SCAN+SOC single point with band energies (24 atoms, 3×3×3 k-mesh, with a search for the band edges over many further k-points): 14 s on 16 vCPUs (AMD EPYC).", "Our DFT code, PBE-based global hybrid+SOC single point with band energies (24 atoms, 12 k-points, bands at 4 k-points): 11 min on 32 vCPUs (AMD EPYC)."]}}